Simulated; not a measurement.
{"formula": "Ir2GaAl", "space_group": "P4/mmm", "property": "orbital make-up of the electronic states", "method": {"name": "r²SCAN, with Löwdin's projections of the states", "program": "our DFT code", "known_error": "In our tests on 61 crystals, our DFT code and VASP agreed within 0.05 eV on a centre and 1 point on a share nine times in ten, but another choice of orbitals often changes a share by 10 to 60% of itself, and typically moves a centre by 0.1 eV, or by 0.3 for an early metal's d and 0.7 for a metal's p."}, "notes": ["Our DFT code projects the states on free atoms' orbitals, made orthogonal by Löwdin's method, and our own script averages over energy, so counts and shares are approximate.", "A shell's centre is the mean energy of the middle 80% of its filled states, over all its element's atoms, and its marks are the means around their 10% and 90% points. Its count includes its share of the bonds, so a formally empty shell has one too.", "Energies are from the Fermi level, and states are counted down to −12 eV, or −17 for Ga 4s, Ga 4p and Al 3p. A shell may have gaps between its marks, so its centre is a mean and needn't be a level. Weight in a distant band can pull a mark far out, and the centre too.", "Densities of states are of both spins, and are converged to about 5%, except beside narrow peaks and in dips. Those at the Fermi level are averaged over about 0.1 eV, so beside a steep edge they take in its tail.", "The rest of the states lies in shells that aren't named, such as most elements' outer s, or in no orbital, as between the atoms. Most metals' empty p shells aren't projected on, so their neighbours' counts and shares take in part of that weight.", "These states are calculated without spin–orbit coupling, which would split Ir 5d."], "values": {"filled_shells": {"Ir 5d": {"electrons_per_atom": 8.2, "centre_eV": -4.09, "lower_mark_eV": -6.9, "upper_mark_eV": -2.1}, "Ga 4s": {"electrons_per_atom": 1.0, "centre_eV": -9.22, "lower_mark_eV": -11.9, "upper_mark_eV": -5.9}, "Ga 4p": {"electrons_per_atom": 2.2, "centre_eV": -5.91, "lower_mark_eV": -10.1, "upper_mark_eV": -2.4}, "Al 3p": {"electrons_per_atom": 2.1, "centre_eV": -5.82, "lower_mark_eV": -9.8, "upper_mark_eV": -2.4}}, "states_at_the_fermi_level_per_eV_per_atom": 0.25, "mean_states_per_eV_per_atom_in_ranges_from_the_fermi_level": {"−1.5 to 0 eV": 0.14, "−0.3 to 0 eV": 0.18, "0 to 0.3 eV": 0.64, "0 to 1.5 eV": 0.5}, "shares_at_the_fermi_level_percent": {"Ir 5d": 73, "Ga 4p": 8, "Al 3p": 7, "Ga 4s": 4, "the rest": 8}, "states_at_the_fermi_level_per_eV_per_atom_of_its_element": {"Ir 5d": 0.36, "Ga 4s": 0.035, "Ga 4p": 0.079, "Al 3p": 0.074}}, "structure": {"cell": {"a": 3.009, "c": 6.017}, "sites": [["Ir", "2g", 0, 0, 0.2522], ["Ga", "1c", 0.5, 0.5, 0], ["Al", "1d", 0.5, 0.5, 0.5]], "relaxed_in": "r²SCAN", "starting_structure": "a calculated one from the Alexandria database"}, "ground_state": {"method": "r²SCAN", "program": "our DFT code", "energy_above_hull_meV_per_atom": 11, "magnetic_order": "none"}, "notes_on_the_results": {"notes": ["Within 1.5 eV of the Fermi level the density of states, per eV and atom and averaged over about 0.1 eV, is highest (0.92) at +0.25 eV. It stays above half of that from +0.12 to +0.72 eV. Within 1.5 eV of the Fermi level it is lowest (0.096) at −0.35 eV."]}, "run_times": {"this_property": ["Our DFT code, r²SCAN single point with density of states (4 atoms, 864 k-points, 5,324-point k-mesh for the density of states): 17 s on 4 vCPUs (AMD EPYC)."]}}